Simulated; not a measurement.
{"material": "amorphous Ge₃₅As₃₁Te₃₄", "nominal_atomic_percent": {"As": 31.0, "Ge": 35.0, "Te": 34.0}, "how_its_cells_were_made": "A learned potential (a NEP) cooled 6 melts of about 100 atoms (starting temperature 1200 K) at 0.7 K/ps, under 0.3 GPa, and another, PET-MAD, annealed them. VASP, in r²SCAN+rVV10 without spin, then relaxed each glass's atoms and volume at 0 K. The melts were cooled under a load, which was chosen to bring six trial glasses near their measured densities. So fast a quench leaves more disorder than a real glass has, and the composition may really crystallise or unmix.", "cells": 6, "density": {"method": "The volume that VASP's r²SCAN+rVV10 gave after the learned potential's quench.", "known_error": "It was about 4% under the measured density in 32 chalcogenide glasses and films.", "g_per_cm3": 5.3}, "thermal_conductivity": {"method": "Calculated by the harmonic theory of Allen and Feldman, in r²SCAN+rVV10 without spin, by our plane-wave PAW DFT code. That relaxed each cell's atoms again at its volume, to 0.003 eV/Å, and found its force constants by perturbation theory, at 300 eV and Γ. They were interpolated to 4×4×4 wavevectors. The long-ranged forces of the Born charges are left out in every cell, and the levels there are smeared by 0.05 eV. A mode's diffusivity sums its couplings to the others by the heat flux, and we gave that sum's delta function a Gaussian's standard deviation of 0.38 to 0.41 meV, which is four spacings of the lower half of the modes. The modes have Bose–Einstein statistics, and the structure is frozen at every temperature. Anharmonicity, the long free paths of sound waves, any electrons' heat and a film's interfaces are left out.", "known_error": "It usually reads low, and it failed its check on changes. For about 35 chalcogenide glasses and films at room temperature, it gave a median of about 0.75 of the measured value, and 0.6 to 1.15 for eight in ten. Most bulk selenides read about 0.7, as did Ge₂Sb₂Te₅, the best-measured film, while one laboratory's films and two Te-rich glasses mostly read high. It followed the changes among bulk Ge–Ga–Se glasses, but among like tellurides it did worse than assuming none. Other temperatures are unchecked, and many such glasses soften or crystallise below 600 K.", "numerical_tests": "In tests on about ten chalcogenide cells, another k-point moved the value at 300 K by up to 4%, and the recommended 500 eV by about 1% at most. Leaving out the Born charges' forces lowered it by 2 to 6%. VASP's force constants, with our own sum, gave 7% more in one cell. Twice the atoms moved GeSe₂'s by −1 ± 3%.", "at_300_k_w_per_m_k": 0.166, "its_standard_error_over_the_cells": 0.003, "by_cell_at_300_k_w_per_m_k": {"1": 0.163, "2": 0.167, "3": 0.176, "4": 0.161, "5": 0.171, "6": 0.155}, "thermal_diffusivity_at_300_k_mm2_per_s": 0.12, "by_temperature_w_per_m_k": {"100 K": 0.151, "150 K": 0.159, "200 K": 0.163, "250 K": 0.165, "300 K": 0.166, "400 K": 0.167, "500 K": 0.167, "600 K": 0.167}, "notes_on_the_results": {"cautions": ["Cell 1: Its response to a field was very uneven, or off by over 10% by the program's estimate, so it was run again without the field.", "Cell 2: It had an imaginary mode of 7.8 cm⁻¹ at Γ, and was pushed along that and relaxed again."]}}, "minimum_thermal_conductivity": {"method": "Cahill and Pohl's formula, for comparison, with the speeds of sound from Voigt's averages of VASP's r²SCAN+rVV10 elastic constants. For those a learned potential proposed how the ions follow a strain.", "known_error": "It reads high. For about 35 chalcogenides, the value at 300 K was a median 1.3 times the measured one, and 1.1 to 2.1 for eight in ten. Such cells' Young's moduli average about 14% under the measured ones, so the speeds are probably a little low.", "longitudinal_and_transverse_speeds_km_per_s": [2.73, 1.49], "at_300_k_w_per_m_k": 0.33, "at_high_temperature_w_per_m_k": 0.34}, "thermodynamics": {"method": "Our harmonic sums over the same r²SCAN+rVV10 modes of our DFT code, at constant volume.", "known_error": "They weren't checked against measurements. They leave out anharmonicity, expansion, the glass transition and the configurational entropy.", "heat_capacity_j_per_g_k": {"100 K": 0.198, "150 K": 0.232, "200 K": 0.247, "250 K": 0.255, "300 K": 0.26, "400 K": 0.265, "500 K": 0.267, "600 K": 0.268}, "vibrational_entropy_at_300_k_j_per_k_and_mole_of_atoms": 42.1, "zero_point_energy_mev_per_atom": 24.4}, "vibrations": {"method": "Our sums over the same harmonic r²SCAN+rVV10 modes and Allen–Feldman diffusivities of our DFT code, with the cells pooled. A participation ratio is 1 where all atoms share a mode's energy equally.", "known_error": "They weren't checked against measurements. In four cells of various glasses, VASP's wavenumbers agreed within about 5 cm⁻¹ (root mean square). So small a cell describes the lowest band poorly, and overstates a localised mode's participation ratio.", "columns": ["per cent of the modes", "their mean diffusivity in mm²/s", "per cent of the conductivity at 300 K", "their mean participation ratio at Γ"], "by_wavenumber_per_cm": {"0 to 20": [1.6, 0.64, 8.6, 0.29], "20 to 40": [8.0, 0.316, 22.0, 0.37], "40 to 60": [11.8, 0.232, 23.7, 0.42], "60 to 80": [12.9, 0.177, 19.6, 0.47], "80 to 100": [10.3, 0.125, 10.9, 0.45], "100 to 120": [5.5, 0.079, 3.7, 0.32], "120 to 140": [5.5, 0.043, 2.0, 0.22], "140 to 160": [5.6, 0.039, 1.8, 0.19], "160 to 180": [6.4, 0.027, 1.4, 0.15], "180 to 200": [7.7, 0.029, 1.8, 0.16], "200 to 220": [8.3, 0.03, 2.0, 0.18], "220 to 240": [8.4, 0.024, 1.6, 0.16], "240 to 260": [6.0, 0.016, 0.8, 0.11], "260 to 280": [2.0, 0.005, 0.1, 0.04], "280 to 300": [0.1, 0.0, 0.0, 0.02]}}, "run_times": ["r²SCAN+rVV10 relaxation, perturbation theory with a field and Allen–Feldman sums in our DFT code (97 atoms): 1,080 s on 16 vCPUs (AMD EPYC).", "r²SCAN+rVV10 relaxation, perturbation theory and Allen–Feldman sums in our DFT code, 6 runs (97 to 103 atoms): 741 to 2,318 s each on 16 vCPUs (AMD EPYC)."]}